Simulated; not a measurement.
{"formula": "C8H12MnN2O4S", "space_group": "Pmc2_1", "property": "refractive index and optical absorption", "method": {"name": "r²SCAN+rVV10 by independent particles, moved to HSE06's gap, without excitons, local fields, phonons or spin–orbit coupling", "program": "dft", "known_error": "We have no test on magnets, and in our tests on 54 other crystals with direct gaps over 1.2 eV, it missed the refractive index measured below the gap by 3% on average."}, "notes": ["In a magnet one shift for all transitions is crude, and those within an ion's own shell, which colour many such crystals, are missing.", "The onsets share the error of HSE06's gap. We have no test on such salts of divalent manganese, and in our tests on ten ionic halides without moments, to which it gave 4 to 6 eV, HSE06 was 1.1 to 2.6 eV narrower than the measured band gap.", "The remaining notes are on the crystal's structure and ground state.", "Without a U, the gap in r²SCAN+rVV10 of a compound with moments on an open d shell can be several times too narrow.", "r²SCAN+rVV10 can choose the wrong magnetic order, or give one to a crystal that really has none."], "values": {"refractive_index_at_long_wavelengths": 1.66, "electronic_permittivity": 2.75, "refractive_index_at_589_nm": 1.68, "refractive_index_at_589_nm_by_polarisation": {"along a": 1.74, "along b": 1.65, "along c": 1.65}, "birefringence_at_long_wavelengths": 0.085, "birefringence_at_589_nm": 0.093, "abbe_number": 44, "onset_of_direct_absorption_at_1_per_μm_eV": 5.14, "onset_above_band_gap_eV": 0.49, "onset_of_direct_absorption_at_10_per_μm_eV": 6.26, "direct_absorption_at_589_nm_per_μm": 0, "efficiency_of_an_ideal_solar_cell_0.5_μm_thick_by_direct_absorption_percent": 0.0}, "structure": {"cell": {"a": 10.991, "b": 4.852, "c": 9.663}, "sites": [["N", "4c", 0.3374, 0.0652, 0], ["H", "2a", 0, 0.1215, 0.3566], ["H", "2a", 0, 0.3897, 0.7108], ["H", "4c", 0.1951, 0.4271, 0.1248], ["H", "4c", 0.2122, 0.1989, 0.4053], ["H", "4c", 0.2405, 0.111, 0.8181], ["H", "4c", 0.326, -0.0134, 0.6012], ["H", "4c", 0.3607, 0.2685, 0.0009], ["Mn", "2b", 0.5, 0.1445, 0.4194], ["C", "2a", 0, 0.0424, 0.9333], ["C", "2a", 0, 0.451, 0.1319], ["C", "4c", 0.1107, 0.143, 0.9818], ["C", "4c", 0.1102, 0.349, 0.0825], ["C", "4c", 0.2253, 0.0223, 0.9209], ["O", "2b", 0.5, 0.1188, 0.7422], ["O", "2b", 0.5, 0.4709, 0.5696], ["O", "4c", 0.3911, 0.4503, 0.2855], ["S", "2b", 0.5, 0.4218, 0.7218]], "relaxed_in": "r²SCAN+rVV10", "starting_structure": "a measured one from the Crystallography Open Database"}, "ground_state": {"method": "r²SCAN+rVV10", "program": "dft", "energy_above_hull_meV_per_atom": 146, "magnetic_order": "antiferromagnetic"}, "notes_on_the_results": {"notes": ["Every transition is moved up by 1.67 eV, which makes the least direct gap 4.66 eV, as in HSE06. That is also its band gap, to within 0.02 eV.", "The transition across r²SCAN+rVV10's least direct gap is forbidden or nearly so: its Kane energy 2|p|²/m is under 0.01 eV. The first transition at that point whose mean Kane energy is 1 eV or more lies 1.81 eV higher.", "Direct absorption that is under 1 per μm, but can still matter in a thick piece, begins at the least direct gap of 4.66 eV.", "Some polarisation reaches 1 per μm at 4.81 eV, and at 5.40 eV all of them do, a spread of 0.60 eV. By axis, it is first reached at 4.81 eV along a, 5.40 eV along b and 5.40 eV along c. In between, the strongest absorption falls back to 1.2 per μm, at 5.40 eV.", "Up to 12 eV, the mean ε₂, smoothed, has peaks of 6.8 at 6.9 eV and 1.4 at 9.5 eV."]}, "run_times": {"this_property": ["HSE06 single point with band energies (112 atoms, 6 k-points, bands at 5 k-points, spin-polarised): 4.2 min on 32 vCPUs (AMD EPYC).", "r²SCAN+rVV10 single point with independent-particle optics, 2 runs (112 atoms, 36 k-points, spin-polarised): 3.4 min (1 k-point for the optics, 173 empty bands) and 64 min (277 empty bands) on 16 vCPUs (AMD EPYC).", "Together these used 20 vCPU-hours."]}}